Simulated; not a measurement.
{"formula": "NiPd(BO3)2", "space_group": "R-3", "property": "altermagnetism and spin splitting", "method": {"name": "r²SCAN+U (U = 2.4 eV on Ni)", "program": "dft", "known_error": "Its classing of a given order agreed with a second analysis for all 137 antiferromagnets in our tests, so it is as sure as the calculated order and structure."}, "notes": ["These values belong to the calculated collinear order, which may well not be the real one, and another order would have others.", "The remaining notes are on the crystal's structure and ground state.", "In our tests on oxides of divalent Mn or Ni, the gap in r²SCAN with a U was mostly too narrow, by up to 1.8 eV.", "r²SCAN+U can choose the wrong magnetic order, or give one to a crystal that really has none."], "structure": {"cell": {"a": 4.63, "c": 14.526}, "sites": [["Ni", "3a", 0, 0, 0], ["Pd", "3b", 0, 0, 0.5], ["B", "6c", 0, 0, 0.2454], ["O", "18f", 0.003, 0.298, 0.2477]], "relaxed_in": "r²SCAN+U (U = 2.4 eV on Ni)", "starting_structure": "a guess, made by putting other elements into another crystal's structure, and relaxing or resizing it with learned potentials"}, "values": {"is_altermagnet": false, "largest_spin_moment_within_a_sphere_μB": 1.71}, "ground_state": {"method": "r²SCAN+U", "program": "dft", "energy_above_hull_meV_per_atom": 0, "magnetic_order": "antiferromagnetic"}, "notes_on_the_results": {"notes": ["In the calculated order, spins are opposed in 2/3 of the Ni–Ni pairs at 4.63 Å and in 1/3 at 5.53 Å. The real crystal's pattern can be another.", "It isn't an altermagnet, since a translation takes one spin's atoms to the other's, which makes the two spins' bands the same at every k-point. None of the orders that were searched is one."]}}